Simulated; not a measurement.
{"property": "core-level binding energies and their shifts (XPS)", "surface": "bare Al(111)", "species": "What this step leaves on the surface.", "step": "Dissociative adsorption, on bare Al(111): N₂H₄ dissociates at its N–N bond", "equation": "N₂H₄ → NH₂* + NH₂*", "notation": "A star marks what is bound to the surface.", "molecules": ["N₂H₄, hydrazine"], "structure_from": "r²SCAN+rVV10 in our DFT code relaxed it, after a search with a learned potential. In that functional the step's energy is -3.35 eV, where a negative one is downhill. That doesn't show that the step occurs, and the product may have lower forms.", "series": ["Core levels after a step on several surfaces: N₂H₄ dissociates at its N–N bond, changing the surface"], "slab": "The slab was cut from the bulk crystal, with 4 atomic layers. The lowest 2 are held at the bulk's places. Here its cell has 64 Al, 2 N and 4 H in all, on 1.10 nm², which makes 0.91 of the added species per nm².", "definition": "A binding energy is the energy that takes one electron out of that atom's core shell, with the other electrons relaxed and the nuclei held, as in the main line of an X-ray photoelectron spectrum (XPS). It counts from the Fermi level. For a shift from a gas, the clean face's work function is added. A shift is this line less the other, so that a positive one is a higher binding energy. Its initial-state part is the change in the depth of the shell's Kohn–Sham level without a hole, and its final-state part is the rest, which is negative where the hole is better screened. Satellites, multiplets and vibrations are left out.", "method": "Plane-wave PAW DFT in VASP 6.6.1, in r²SCAN, RPBE and PBEsol, all on that one structure, with a cutoff of 450 eV, real-space projectors, Gaussian smearing of 0.15 eV, a Γ-centred 3×3 mesh, and the Coulomb kernel cut off across the vacuum. The PAW files are Al_GW, N_GW and H. Each energy is the difference of two self-consistent total energies, with and without the hole (ΔSCF). The hole is spherical and has no spin, and the rest of the core is frozen. The runs have no spin. The electron goes to the Fermi level. Our own classical correction, for a charge and its mirror image with the calculated dipole, takes out the repulsion of the hole's periodic images. Charges are Bader's, from critic2, and count the hole's own. They're only a rough guide to a shift, since a hole makes its atom's basin swell, and the border between two atoms of one element moves easily. So a species' gain of Bader electrons overstates what the hole draws from the slab, most of all where its atom is bonded to the surface. A bond here is a distance within about 0.4 Å of the sum of two covalent radii.", "scale": "The calculation gives only differences, so each functional is made to match one measured line of each element, which no shift depends on: N 1s at 405.52 eV in NH3 gas (as given by Jana and Herbert, 2023); Al 2p3/2 at 72.7 eV from the Fermi level in aluminium (as given by Preobrajenski et al., 2021).", "known_errors": "Our lab check was on faces of metals, clean and with atoms or small molecules. r²SCAN missed 19 measured shifts of the substrate's own top atoms by 0.07 eV on average, or 20% of their mean size (RPBE by 0.06 eV and PBEsol by 0.06 eV), and by 0.1 at most, and had the right sign in 15 of the 15 of 0.2 eV or more. It missed 34 binding energies by 0.20 eV on average, or 0.05% (RPBE by 0.26 eV and PBEsol by 0.27 eV), and by 0.7 at most. In a change of those from one species or surface to another it missed by 0.29 eV, or 23% of the changes' mean size. That met our own marks. It had no case like this one, with such a species on this sort of substrate, so these values' errors may be larger. On the molecules by which we chose the PAW files, r²SCAN's shifts differed on average from those of all-electron PySCF, whose whole core relaxes, by 0.04 eV for N (1%; 8 molecules; 0.02 eV in the final-state part alone) and 0.15 eV for Al (6%; 6 molecules; 0.09 eV in the final-state part alone). In tests on Al, Cu or Ru, a line moved by 0.02 eV on average and 0.07 at most with the holes twice as far apart, at the same coverage (6 holes, in PBEsol); by 0.01 eV on average and 0.02 at most with a finer k-mesh (6 holes, in PBEsol); by 0.04 eV on average and 0.14 at most with a cutoff of 600 eV and exact projectors (6 holes, in r²SCAN). At the top of a tall species the holes' distance moved one by 0.11 eV. No thicker slab of a metal was tested. No shift of a surface species from a free molecule was checked against measurements, and such a one also has the error of the face's vacuum level. The lines are for this coverage, and include the field of the species in the other cells. In three PBEsol tests outside metals, a quarter of the coverage moved a line by 0.14 to 0.37 eV, or 14 to 27% of the species' change to the vacuum level. A line also depends on its structure: bonds 0.02 Å shorter moved one molecule's Hf 4f by 0.22 eV.", "substrate": {"about": "Its own lines are of a hole in a supercell of 64 atoms of the bulk crystal, at the slab's calculated lattice. The scales' crystals have lattices of their own, so even a pure metal's line can differ a little from the one that sets its scale.", "binding_energy_eV": {"Al 2p3/2": {"r²SCAN": 72.65, "RPBE": 72.64, "PBEsol": 72.64}}, "clean_face's_work_function_eV": {"r²SCAN": 4.07, "RPBE": 3.97, "PBEsol": 4.1}, "work_function_with_the_species_in_r²SCAN_eV": 3.29}, "lines": [{"line": "N 1s", "atom": "N1", "which_is": "N in NH2, bonded to 2 H, and to 2 Al of the surface", "atoms_like_it_with_itself": 2, "bond_lengths_ang": {"H": [1.02, 1.02], "surface Al": [1.99, 2.0]}, "height_over_the_clean_face's_outermost_heavy_atom_ang": 1.7, "binding_energy_eV": {"r²SCAN": 398.87, "RPBE": 398.8, "PBEsol": 398.9}, "shifts": [{"from": "free N2H4's N bonded to 2 H and N", "eV": {"r²SCAN": -3.02, "RPBE": -3.16, "PBEsol": -3.01}, "initial-state_part_in_r²SCAN_eV": 0.69, "final-state_part_in_r²SCAN_eV": -3.71}], "in_r²SCAN": {"bader_charge_without_and_with_the_hole_e": [-1.72, -1.54], "species'_gain_of_bader_electrons_with_the_hole": 0.38, "correction_for_the_hole's_images_already_included_eV": -0.01}}, {"line": "Al 2p3/2", "atom": "Al2", "which_is": "surface Al bonded to 4 Al, and to 2 N of the species", "atoms_like_it_with_itself": 1, "bond_lengths_ang": {"Al": [2.85, 2.85, 2.9, 2.9], "species N": [2.0, 2.0]}, "height_over_the_clean_face's_outermost_heavy_atom_ang": 0.5, "binding_energy_eV": {"r²SCAN": 73.51, "RPBE": 73.47, "PBEsol": 73.45}, "shifts": [{"from": "the substrate's own line", "eV": {"r²SCAN": 0.86, "RPBE": 0.83, "PBEsol": 0.8}, "initial-state_part_in_r²SCAN_eV": 0.73, "final-state_part_in_r²SCAN_eV": 0.13}], "in_r²SCAN": {"bader_charge_without_and_with_the_hole_e": [1.24, 0.36], "correction_for_the_hole's_images_already_included_eV": 0.0}}, {"line": "Al 2p3/2", "atom": "Al3", "which_is": "surface Al bonded to 9 Al, and to N of the species", "atoms_like_it_with_itself": 2, "bond_lengths_ang": {"Al": "2.79 to 2.97", "species N": [1.99]}, "height_over_the_clean_face's_outermost_heavy_atom_ang": 0.2, "binding_energy_eV": {"r²SCAN": 73.06, "RPBE": 73.06, "PBEsol": 73.06}, "shifts": [{"from": "the substrate's own line", "eV": {"r²SCAN": 0.41, "RPBE": 0.42, "PBEsol": 0.42}, "initial-state_part_in_r²SCAN_eV": 0.38, "final-state_part_in_r²SCAN_eV": 0.03}], "in_r²SCAN": {"bader_charge_without_and_with_the_hole_e": [0.64, -0.6], "correction_for_the_hole's_images_already_included_eV": 0.0}}], "agreement_of_the_functionals": {"shifts_whose_sign_they_agree_on": 3, "shifts_whose_sign_they_disagree_on": 0, "their_mean_span": "0.07 eV, or 5% of the shifts' mean size"}, "clean_face's_top_atoms'_binding_energies_in_r²SCAN_eV": ["Al bonded to 9 Al, 0.0 Å deep: 72.58", "Al bonded to 12 Al, 2.3 Å deep: 72.63"], "structure": {"about": "In Å, with z along the outward normal. The atoms with lines are numbered, and the rest of the species and the slab's nearest atoms follow.", "cell_ang": [[11.281, 0.0, 0.0], [-5.641, 9.77, 0.0], [0.0, 0.0, 20.0]], "atoms": ["N1 0.00 0.00 0.00", "Al2 -0.89 1.31 -1.23", "Al3 -2.24 3.80 -1.55", "N -1.58 2.74 0.00", "H 0.76 0.38 0.56", "H -0.63 -0.49 0.63", "H -0.87 3.21 0.56", "H -2.32 2.43 0.63", "Al 0.59 -1.11 -1.55", "Al -5.03 3.79 -1.73", "Al -0.83 6.21 -1.71", "Al -3.64 6.24 -1.68", "Al -2.18 2.17 -3.90", "Al -2.35 -1.12 -1.80", "Al -3.73 1.27 -1.80", "Al -3.63 4.60 -4.02", "Al 2.09 1.44 -1.85", "Al 0.71 3.83 -1.86", "Al -0.84 4.60 -4.02", "Al -0.79 -0.24 -3.90", "Al 0.57 2.16 -4.05"]}, "run_times": ["the ground state of a slab in VASP, in PBEsol and then RPBE and then r²SCAN (70 atoms): 350 s on 16 vCPUs (Intel Xeon).", "a core hole of a slab in VASP, in PBEsol and then RPBE and then r²SCAN, 3 runs (70 atoms): 453 to 488 s each on 16 vCPUs (AMD EPYC)."]}